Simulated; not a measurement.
{"material": "amorphous Si₃₂Ge₂₉Se₃₉", "family": "selector and phase-change alloys", "design": {"base": "Se", "second": "Ge", "second_percent": 29, "third": "Si", "third_percent": 32, "fourth": null, "fourth_percent": 0}, "nominal_atomic_percent": {"Ge": 29.0, "Se": 39.0, "Si": 32.0}, "method": "One cell of this glass, which learned potentials quenched from the melt and DFT then relaxed. One cell's values scatter about the glass's. The melts were cooled under a load, which was chosen to bring six trial glasses near their measured densities. So fast a quench leaves more disorder than a real glass has, and the composition may really crystallise or unmix. VASP then calculated the cells in r²SCAN+rVV10 at one k-point, without spin. A cell counts as relaxed if no force is over 0.15 eV/Å. A learned potential proposes how the ions follow a strain or a field, and directions in which it slides are pinned. That can leave one cell's modulus a fifth too high. The moduli are Voigt's averages, an upper bound. Neighbours are counted within 0.4 Å of the sum of their covalent radii but not across four-membered rings, and their means are over the atoms. The mean bond length averages each kind of bond's median. The formation energy is from the elements' crystals and molecules, whose runs had their own cutoff and k-meshes, with no correction. The electrons' responses are plain r²SCAN's. The spectrum is of independent electrons on a finer mesh, with the empty bands raised by HSE06's shift. Tauc's line is fitted where α is 100,000 to 400,000 per cm. The index is at 1550 nm, from that spectrum alone. The index leaves out the defects' absorption, below the Tauc gap or under 0.25 eV in r²SCAN. A nearly gapless cell's index can be a fifth from the others'.", "check_against_measurements": {"summary": "Against measurements on chalcogenide films and glasses, this method's mean error, and its root-mean-square error in a change, were: density 3% low and 4% (32 cases, and 1 with no value); Young's modulus 14% low and 20% (32 cases); index 7% high and 11% (18 cases); dielectric constant κ 4% high and 24% (8 cases, and 2 with no value); Tauc gap 22% low and 29% (27 cases). Over amorphous materials of all sorts, they were 1% high and 2% for 50 bond lengths, and 1% high and 13% for 53 coordination numbers. Between like materials the Tauc gap did no better than predicting no change. There were too few cases to judge dielectric constant κ. No formation energy or thermal conductivity was compared.", "properties": {"density": {"bar": "met", "least_change_taken_as_resolved": "10%"}, "Young's modulus": {"bar": "missed, with an error in a change of 20%, against a bar of 13% and 44% for predicting no change", "least_change_taken_as_resolved": "22%"}, "refractive index": {"bar": "missed, with an error in a change of 11%, against a bar of 3.5% and 22% for predicting no change", "least_change_taken_as_resolved": "13%"}, "mean bond length": {"bar": "missed, with an error in a change of 2.7% among films, against a bar of 2% and 22% for predicting no change", "least_change_taken_as_resolved": "4%"}, "mean coordination number": {"bar": "missed, with an error in a change of 13% (15% among films), against a bar of 10% and 69% for predicting no change", "least_change_taken_as_resolved": "17%"}}, "failed": {"Tauc gap, between like materials": "an error in a change of 29%, against a bar of 9% and 24% for predicting no change"}}, "atoms_in_the_cell": {"Ge": 29, "Se": 39, "Si": 32}, "density_g_per_cm3": 4.049, "youngs_modulus_gpa": 47.95, "mean_coordination": 3.2, "mean_bond_length_angstrom": 2.394, "formation_energy_ev_per_atom": -0.074, "bulk_modulus_gpa": 31.774, "shear_modulus_gpa": 19.203, "failures": [], "structure_from_the_learned_potential": {"cubic_cell_side_angstrom": 13.573, "positions_angstrom": {"Ge": [[5.67, 0.488, 6.84], [5.016, 8.319, 12.071], [13.094, 6.147, 4.106], [6.937, 10.442, 7.259], [2.345, 9.089, 0.98], [2.235, 4.769, 2.234], [9.979, 0.022, 6.833], [2.868, 8.455, 3.225], [12.575, 2.551, 11.125], [4.023, 6.074, 12.804], [8.488, 2.373, 11.104], [9.711, 10.454, 10.456], [9.83, 4.501, 5.005], [2.423, 11.653, 11.639], [10.626, 2.669, 1.132], [10.213, 11.204, 6.31], [5.783, 10.032, 3.799], [10.065, 12.906, 10.106], [4.607, 0.826, 9.15], [5.842, 10.276, 9.512], [11.603, 2.763, 8.919], [2.525, 0.929, 6.834], [3.893, 10.347, 13.092], [2.652, 4.139, 11.93], [10.356, 6.109, 6.99], [4.088, 12.029, 9.786], [12.133, 3.89, 4.335], [0.162, 4.474, 0.896], [8.046, 1.589, 7.276]], "Se": [[4.309, 1.354, 2.742], [8.061, 9.124, 3.88], [0.917, 9.901, 10.951], [10.796, 0.582, 4.542], [11.98, 8.571, 8.471], [3.124, 5.582, 5.729], [7.198, 2.908, 0.844], [2.909, 3.833, 9.564], [12.922, 6.231, 11.027], [0.072, 9.576, 1.204], [4.575, 8.247, 9.75], [1.962, 7.104, 13.298], [5.821, 4.313, 7.834], [7.377, 0.141, 10.901], [3.504, 2.067, 12.875], [6.538, 3.927, 11.368], [2.535, 11.795, 7.84], [6.224, 3.864, 4.551], [12.25, 6.407, 1.265], [5.11, 7.899, 2.829], [11.969, 8.136, 4.676], [9.468, 5.705, 12.839], [5.421, 11.878, 0.602], [9.066, 5.832, 3.09], [12.906, 12.76, 9.415], [5.05, 9.064, 6.273], [7.401, 12.675, 4.249], [10.003, 9.37, 0.864], [8.199, 8.255, 7.687], [4.58, 4.966, 1.457], [8.992, 5.26, 8.874], [0.773, 1.272, 2.669], [12.638, 11.274, 5.945], [13.562, 0.948, 6.19], [1.529, 8.376, 7.044], [12.796, 4.506, 7.75], [2.424, 10.623, 4.252], [7.314, 8.371, 12.528], [12.195, 12.514, 1.924]], "Si": [[13.053, 10.271, 12.671], [5.042, 2.828, 6.253], [0.546, 0.747, 10.733], [9.213, 3.012, 8.87], [9.109, 11.11, 4.082], [12.693, 2.811, 2.28], [9.942, 9.603, 8.197], [10.241, 5.049, 1.333], [11.375, 6.958, 12.535], [8.67, 0.964, 3.872], [1.237, 13.472, 12.795], [7.479, 10.292, 11.305], [2.653, 3.284, 5.653], [2.98, 10.059, 6.378], [10.622, 2.082, 12.422], [10.145, 11.453, 1.906], [0.207, 4.356, 12.074], [0.185, 3.268, 6.004], [12.015, 0.665, 7.916], [8.698, 1.324, 1.616], [9.0, 12.885, 0.445], [10.969, 9.3, 12.304], [1.892, 6.387, 3.99], [2.494, 2.651, 3.367], [10.641, 13.355, 12.397], [5.248, 3.127, 9.668], [4.924, 2.678, 1.004], [8.147, 2.788, 5.182], [2.271, 1.53, 9.206], [7.206, 12.143, 12.729], [12.672, 12.525, 13.213], [12.997, 9.12, 6.5]]}}, "structure_relaxed_by_dft": {"cubic_cell_side_angstrom": 13.564, "positions_angstrom": {"Ge": [[5.641, 0.517, 6.869], [4.974, 8.301, 12.011], [12.98, 6.206, 3.838], [6.908, 10.423, 7.208], [2.292, 9.114, 0.928], [2.239, 4.818, 2.21], [9.978, 0.022, 6.827], [2.798, 8.45, 3.178], [12.605, 2.496, 11.16], [3.987, 6.084, 12.75], [8.496, 2.444, 11.161], [9.689, 10.471, 10.423], [9.947, 4.372, 5.104], [2.362, 11.628, 11.614], [10.631, 2.712, 1.204], [10.171, 11.185, 6.322], [5.754, 10.061, 3.754], [9.93, 12.96, 10.126], [4.618, 0.846, 9.215], [5.803, 10.321, 9.478], [11.616, 2.682, 8.946], [2.472, 0.786, 6.904], [3.89, 10.32, 13.033], [2.645, 4.133, 11.873], [10.571, 5.988, 7.026], [4.089, 12.057, 9.832], [12.293, 3.905, 4.412], [0.161, 4.482, 0.875], [8.036, 1.562, 7.321]], "Se": [[4.392, 1.422, 2.748], [8.02, 9.113, 3.928], [0.878, 9.84, 10.916], [10.779, 0.545, 4.502], [11.922, 8.559, 8.537], [3.162, 5.647, 5.649], [7.209, 2.775, 0.635], [2.897, 3.814, 9.471], [12.808, 6.135, 10.875], [0.006, 9.539, 1.151], [4.504, 8.303, 9.693], [1.919, 7.12, 13.228], [5.897, 4.33, 7.874], [7.362, 0.197, 10.946], [3.49, 2.086, 12.848], [6.569, 4.123, 11.324], [2.476, 11.873, 7.846], [6.274, 3.94, 4.619], [12.281, 6.458, 1.2], [5.065, 7.924, 2.784], [11.96, 8.2, 4.696], [9.391, 5.708, 12.894], [5.424, 11.848, 0.599], [9.205, 5.84, 3.231], [12.913, 12.684, 9.445], [4.972, 9.086, 6.235], [7.376, 12.635, 4.25], [9.974, 9.346, 0.836], [8.092, 8.235, 7.729], [4.585, 5.009, 1.424], [9.2, 5.267, 8.963], [0.844, 1.247, 2.641], [12.597, 11.278, 6.053], [0.02, 0.803, 6.172], [1.519, 8.463, 7.111], [12.904, 4.422, 7.823], [2.335, 10.648, 4.189], [7.291, 8.321, 12.39], [12.219, 12.474, 1.915]], "Si": [[12.97, 10.235, 12.595], [5.037, 2.868, 6.287], [0.556, 0.672, 10.797], [9.235, 3.007, 8.9], [9.117, 11.088, 4.066], [12.735, 2.808, 2.331], [9.879, 9.554, 8.193], [10.263, 5.095, 1.389], [11.324, 6.91, 12.469], [8.63, 0.951, 3.896], [1.27, 13.419, 12.856], [7.459, 10.306, 11.273], [2.704, 3.366, 5.589], [2.923, 10.112, 6.316], [10.647, 2.102, 12.484], [10.166, 11.417, 1.883], [0.202, 4.38, 12.036], [0.265, 3.149, 6.069], [12.041, 0.591, 7.925], [8.696, 1.318, 1.647], [9.017, 12.872, 0.465], [10.911, 9.242, 12.223], [1.79, 6.411, 3.985], [2.53, 2.682, 3.314], [10.643, 13.361, 12.401], [5.269, 3.162, 9.702], [4.94, 2.716, 0.962], [8.155, 2.772, 5.222], [2.26, 1.487, 9.251], [7.209, 12.143, 12.741], [12.675, 12.482, 13.176], [12.944, 9.098, 6.542]]}}, "run_times": ["melt and quench on a learned NEP in LAMMPS, and an anneal on PET-MAD-S 1.6, 6 runs (100 atoms): 1,211 to 1,248 s each on 4 vCPUs (AMD EPYC).", "r²SCAN+rVV10 relaxation in VASP, 6 runs (100 atoms): 300 to 1,128 s each on 16 vCPUs (AMD EPYC, Intel Xeon).", "r²SCAN response to a field in VASP, 4 runs (100 atoms): 918 to 1,867 s each on 16 vCPUs (AMD EPYC, Intel Xeon).", "r²SCAN+rVV10 force constants in VASP, 4 runs (100 atoms): 436 to 519 s each on 16 vCPUs (AMD EPYC, Intel Xeon).", "r²SCAN+rVV10 elastic constants in VASP, 6 runs (100 atoms): 634 to 904 s each on 16 vCPUs (AMD EPYC, Intel Xeon).", "HSE06 levels in VASP, 4 runs (100 atoms): 158 to 271 s each on 16 vCPUs (AMD EPYC, Intel Xeon).", "r²SCAN optical spectrum in VASP, 4 runs (100 atoms): 531 to 734 s each on 16 vCPUs (AMD EPYC)."]}